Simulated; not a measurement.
{"formula": "Ni3Se4", "space_group": "C2/m", "property": "plasma frequency and Fermi velocity", "method": {"name": "r²SCAN", "program": "The DFT code and BoltzTraP2 26.3.1", "known_error": "In our tests on 28 metals, its plasma frequencies missed the measured ones by 13% in the median and were mostly too high, most of all in the magnets Fe and FeSn, at 1.7 and 2.6 times the measured."}, "notes": ["BoltzTraP2 interpolated the bands from 1352 irreducible k-points. The sums over the Fermi surface are at 300 K, without spin–orbit coupling. The plasma frequency is Drude's, unscreened. All electrons are taken to have one mean free path λ, which isn't calculated. Correlations that make electrons heavier are left out.", "These are the figures of the magnetic order that is given, and can change much with that order.", "The remaining notes are on the crystal's structure and ground state.", "A real form can lie above another if it is made at high pressure or temperature. DFT can also misrank two forms, as r²SCAN puts rutile above anatase, and hcp Co above bcc.", "Without a U, r²SCAN can turn an insulating sulfide or selenide with moments into a metal, as r²SCAN did GaV₄S₈ in our tests, though most such metals had no gap in HSE06 either.", "r²SCAN can give a metal moments that are too large, or that the real one lacks, and can choose the wrong order."], "values": {"plasma_frequency_eV": 3.32, "rms_fermi_velocity_1e5_m_per_s": 4.18, "resistivity_times_mean_free_path_1e-16_ohm_m2": 20.8, "lowest_plasma_frequency_eV": 3.18, "highest_plasma_frequency_eV": 3.54, "resistivity_times_mean_free_path_along_best_axis_1e-16_ohm_m2": 18.8, "resistivity_times_mean_free_path_along_worst_axis_1e-16_ohm_m2": 22.4, "spin_polarisation_of_current_percent": 37}, "structure": {"cell": {"a": 12.334, "b": 3.637, "c": 6.22, "beta": 121.59}, "sites": [["Ni", "2a", 0, 0, 0], ["Ni", "4i", 0.2598, 0, 0.2464], ["Se", "4i", 0.1218, 0, 0.7851], ["Se", "4i", 0.3663, 0, 0.7075]], "relaxed_in": "r²SCAN", "starting_structure": "a measured one from the Crystallography Open Database"}, "ground_state": {"method": "r²SCAN", "program": "dft", "energy_above_hull_meV_per_atom": 40, "magnetic_order": "ferrimagnetic"}, "notes_on_the_results": {"notes": ["The plasma frequency is 3.54 eV at 5° from the normal to the bc plane, 3.23 at 5° from c and 3.18 along b, with a root mean square of 3.32.", "The resistivity times λ is 18.8 × 10⁻¹⁶ Ω m² at 4° from the normal to the bc plane, 21.5 along b and 22.4 at 4° from c, with a harmonic mean of 20.8.", "The mean plasma frequency is 2.75 eV for the majority spin and 1.86 eV for the minority spin, which add in squares. In these sums the two spins have 0.30 and 0.11 states per eV and atom, with root-mean-square velocities of 4.08 and 4.43 × 10⁵ m/s. With one relaxation time, the current's spin polarisation is 37%, in favour of the majority spin.", "The remaining notes are on the crystal's structure and ground state.", "The crystal lies 40 meV per atom above another structure of this formula, one from the Materials Project in space group Fd-3m."]}, "run_times": {"this_property": ["r²SCAN single point with band energies, 6 runs (7 atoms, 768 k-points, spin-polarised): from 30 s (bands at 176 k-points) to 45 s (bands at 320 k-points) on 16 vCPUs (AMD EPYC), summing to 3.6 min.", "BoltzTraP2, band interpolation and Boltzmann transport, 3 runs (7 atoms): from 8 s (11 bands, 176 irreducible k-points) to 15 s (12 bands, 1,352 irreducible k-points) on 4 vCPUs (AMD EPYC), summing to 31 s.", "Together these used 60 vCPU-minutes."]}}